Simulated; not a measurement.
{"formula": "Mg2Ni12P7", "space_group": "P-3", "property": "plasma frequency and Fermi velocity", "method": {"name": "r²SCAN", "program": "The DFT code and BoltzTraP2 26.3.1", "known_error": "In our tests on 28 metals, its plasma frequencies missed the measured ones by 13% in the median and were mostly too high, most of all in the magnets Fe and FeSn, at 1.7 and 2.6 times the measured."}, "notes": ["BoltzTraP2 interpolated the bands from 4022 irreducible k-points. The sums over the Fermi surface are at 300 K, without spin–orbit coupling. The plasma frequency is Drude's, unscreened. All electrons are taken to have one mean free path λ, which isn't calculated. Correlations that make electrons heavier are left out."], "caution": "The crystal's structure or ground state is in some doubt; see the notes after the results.", "structure": {"cell": {"a": 9.024, "c": 3.522}, "sites": [["Mg", "2d", "1/3", "2/3", 0.2476], ["Ni", "6g", 0.0635, 0.4402, 0.7478], ["Ni", "6g", 0.1142, 0.2579, 0.2522], ["P", "1a", 0, 0, 0], ["P", "6g", 0.118, 0.7059, 0.7493]], "relaxed_in": "r²SCAN", "starting_structure": "a calculated one from the Alexandria database"}, "values": {"plasma_frequency_eV": 2.96, "rms_fermi_velocity_1e5_m_per_s": 2.38, "resistivity_times_mean_free_path_1e-16_ohm_m2": 14.7, "lowest_plasma_frequency_eV": 2.79, "highest_plasma_frequency_eV": 3.27, "resistivity_times_mean_free_path_along_best_axis_1e-16_ohm_m2": 12.7, "resistivity_times_mean_free_path_along_worst_axis_1e-16_ohm_m2": 15.9}, "ground_state": {"method": "r²SCAN", "program": "dft", "energy_above_hull_meV_per_atom": 10, "magnetic_order": "none"}, "notes_on_the_results": {"notes": ["The plasma frequency is 2.79 eV in the ab plane and 3.27 along c, with a root mean square of 2.96. On their own k-mesh, these sums have 0.70 states per eV and atom at the Fermi level.", "The resistivity times λ is 15.9 × 10⁻¹⁶ Ω m² in the ab plane and 12.7 along c, with a harmonic mean of 14.7.", "The remaining notes are on the crystal's structure and ground state.", "The crystal lies 10 meV per atom above another structure of this formula, one built by analogy with a form of Mg₂Co₁₂P₇, in space group P-6."]}, "run_times": {"this_property": ["r²SCAN single point with band energies, 15 runs (21 atoms, 192 k-points): from 20 s (bands at 59 k-points) to 1.7 min (bands at 694 k-points) on 16 vCPUs (Intel Xeon), summing to 15 min.", "BoltzTraP2, band interpolation and Boltzmann transport, 4 runs (21 atoms, 10 bands): from 3 s (179 irreducible k-points) to 15 s (1,388 irreducible k-points) on 4 vCPUs (Intel Xeon), summing to 26 s.", "BoltzTraP2, band interpolation and Boltzmann transport (21 atoms, 10 bands, 4,022 irreducible k-points): 52 s on 32 vCPUs (AMD EPYC).", "Together these used 4.6 vCPU-hours."]}}